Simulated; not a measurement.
{"formula": "LaYSb", "space_group": "P4/nmm", "property": "magnetic moments under pressure", "method": {"name": "r²SCAN+rVV10, from cells of slightly less and more volume with the shape and atoms relaxed, at 0 K", "program": "dft", "known_error": "In our tests of r²SCAN on three strongly magnetic metals, the net moment's fall with pressure was within 12% of the measured one in two of them, but three times too small in YFe₂, and in 29 crystals whose d ln m/d ln V was 1 or more, another meta-GGA found no magnetic order in half, and typically differed by a factor of two in the rest."}, "notes": ["The values leave out spin–orbit coupling."], "caution": "The crystal's structure or ground state is in some doubt; see the notes after the results.", "values": {"log_moment_slope_with_log_volume": -0.09, "hydrostatic_bulk_modulus_GPa": 60.3}, "structure": {"origin_choice": 2, "cell": {"a": 4.583, "c": 8.878}, "sites": [["La", "2c", 0.25, 0.25, 0.3559], ["Y", "2a", 0.75, 0.25, 0], ["Sb", "2c", 0.25, 0.25, 0.7392]], "relaxed_in": "r²SCAN+rVV10", "starting_structure": "a calculated one from the Alexandria database"}, "ground_state": {"method": "r²SCAN+rVV10", "program": "dft", "energy_above_hull_meV_per_atom": 4, "magnetic_order": "ferrimagnetic", "kind_of_order_is_decided_in_this_method": false}, "notes_on_the_results": {"notes": ["With 2% less and more volume (steps of 0.02 in ln V), and the shape and atoms relaxed, in the same magnetic order, the pressure changes by +1.25 and −1.16 GPa, which is a bulk modulus of 60.3 GPa. Each 1% of volume changes a by 0.36% and c by 0.28%.", "The integral of the spin density's size, which is 0.23 μB per atom, changes by +0.40% when squeezed and by +0.05% when stretched, so d ln m/d ln V is −0.09. The net moment changes by +0.026 and −0.022 μB per formula unit.", "The remaining notes are on the crystal's structure and ground state.", "The magnetic order is undecided, since the lowest states are too close to rank with confidence. DFT often gives a metal weak moments that the real one lacks, so this one's may not be real."]}, "run_times": {"this_property": ["r²SCAN+rVV10 relaxation in a fixed cell, 7 runs (6 atoms, 486 k-points, spin-polarised): from 11 s (2 steps) to 30 s (3 steps) on 16 vCPUs, summing to 2.3 min."]}}